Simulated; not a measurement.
{"formula": "CrTiN2", "space_group": "R-3m", "property": "orbital make-up of the electronic states", "method": {"name": "r²SCAN, with Löwdin's projections of the states", "program": "our DFT code", "known_error": "In our tests on 61 crystals, our DFT code and VASP agreed within 0.05 eV on a centre and 1 point on a share nine times in ten, but another choice of orbitals often changes a share by 10 to 60% of itself, and typically moves a centre by 0.1 eV, or by 0.3 for an early metal's d and 0.7 for a metal's p."}, "notes": ["Our DFT code projects the states on free atoms' orbitals, made orthogonal by Löwdin's method, and our own script averages over energy, so counts and shares are approximate.", "A shell's centre is the mean energy of the middle 80% of its filled states, over all its element's atoms, and its marks are the means around their 10% and 90% points. Its count includes its share of the bonds, so a formally empty shell has one too.", "What a shell has below the lowest energy that is counted, as in the 2s bands of N, O and F, is left out, so its count can be short.", "Energies are from the Fermi level, and states are counted down to −12 eV. A shell may have gaps between its marks, so its centre is a mean and needn't be a level. Weight in a distant band can pull a mark far out, and the centre too.", "Densities of states are of both spins, and are converged to about 5%, except beside narrow peaks and in dips. Those at the Fermi level are averaged over about 0.1 eV, so beside a steep edge they take in its tail.", "The rest of the states lies in shells that aren't named, such as most elements' outer s, or in no orbital, as between the atoms. Most metals' empty p shells aren't projected on, so their neighbours' counts and shares take in part of that weight.", "The remaining notes are on the crystal's structure and ground state.", "r²SCAN can give a metal moments that are too large, or that the real one lacks, and can choose the wrong order."], "structure": {"cell": {"a": 2.993, "c": 14.196}, "sites": [["Cr", "3a", 0, 0, 0], ["Ti", "3b", 0, 0, 0.5], ["N", "6c", 0, 0, 0.252]], "relaxed_in": "r²SCAN", "starting_structure": "a calculated one from the Materials Project"}, "values": {"filled_shells": {"Cr 3d": {"electrons_per_atom": 4.4, "centre_eV": -3.48, "lower_mark_eV": -6.6, "upper_mark_eV": -1.3}, "Ti 3d": {"electrons_per_atom": 2.4, "centre_eV": -4.3, "lower_mark_eV": -7.1, "upper_mark_eV": -0.4}, "N 2p": {"electrons_per_atom": 4.2, "centre_eV": -5.53, "lower_mark_eV": -7.4, "upper_mark_eV": -2.9}}, "states_at_the_fermi_level_per_eV_per_atom": 0.25, "mean_states_per_eV_per_atom_in_ranges_from_the_fermi_level": {"−1.5 to 0 eV": 0.29, "−0.3 to 0 eV": 0.23, "0 to 0.3 eV": 0.26, "0 to 1.5 eV": 0.65}, "shares_at_the_fermi_level_percent": {"Ti 3d": 67, "Cr 3d": 20, "N 2p": 12, "the rest": 2}, "states_at_the_fermi_level_per_eV_per_atom_of_its_element": {"Cr 3d": 0.2, "Ti 3d": 0.68, "N 2p": 0.06}}, "ground_state": {"method": "r²SCAN", "program": "our DFT code", "energy_above_hull_meV_per_atom": 29, "magnetic_order": "ferrimagnetic"}, "notes_on_the_results": {"notes": ["Within 1.5 eV of the Fermi level the density of states, per eV and atom and averaged over about 0.1 eV, is highest (1.05) at the upper end of that range. Within 1.5 eV of the Fermi level it is lowest (0.14) at −0.75 eV."]}, "run_times": {"this_property": ["Our DFT code, r²SCAN single point with density of states (4 atoms, 14×14×14 k-mesh, 26×26×26 k-mesh for the density of states, spin-polarised): 23 s on 16 vCPUs (AMD EPYC)."]}}